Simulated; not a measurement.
{"formula": "EuMnSbF", "space_group": "P4/nmm", "property": "Bader charges", "method": {"name": "r²SCAN, with Bader's analysis of the density", "program": "our DFT code", "known_error": "In our tests on over 100 crystals, our DFT code's and VASP's mean charges of an element differed by 0.01 e in the median, and by about 0.3 e at most, in perchlorates, where our DFT code's match a calculation with all the electrons."}, "notes": ["A Bader charge is not an oxidation state: in a salt it's usually smaller, and in an alloy it also counts how the atoms share the space.", "Our own script averages the atoms' charges, and gives any maximum of the density on a bond between two like atoms of a non-metal or metalloid to those atoms.", "The values leave out spin–orbit coupling.", "The remaining notes are on the crystal's structure and ground state.", "r²SCAN can make the volume of a compound of divalent Eu 5% too small.", "r²SCAN puts europium's filled 4f states too high, so the real gap may be much wider than r²SCAN's.", "With spin–orbit coupling a gap in r²SCAN is usually too narrow, so it needn't be nearer the real one than the gap without.", "r²SCAN can choose the wrong magnetic order, or give one to a crystal that really has none."], "caution": "The crystal's structure or ground state is in some doubt; see the notes after the results.", "values": {"mean_charges_e": {"Eu": 1.58, "Mn": 0.62, "Sb": -1.34, "F": -0.86}, "mean_basin_volumes_Å3": {"Eu": 19.6, "Mn": 15.5, "Sb": 36.7, "F": 13.7}}, "structure": {"origin_choice": 2, "cell": {"a": 4.276, "c": 9.355}, "sites": [["Eu", "2c", 0.25, 0.25, 0.3578], ["Mn", "2a", 0.75, 0.25, 0], ["Sb", "2c", 0.25, 0.25, 0.818], ["F", "2b", 0.75, 0.25, 0.5]], "relaxed_in": "r²SCAN", "starting_structure": "a measured one from the Crystallography Open Database"}, "ground_state": {"method": "r²SCAN", "program": "our DFT code", "energy_above_hull_meV_per_atom": 0, "magnetic_order": "antiferromagnetic", "kind_of_order_is_decided_in_this_method": false}, "notes_on_the_results": {"notes": ["The remaining notes are on the crystal's structure and ground state.", "The magnetic order is undecided, since the lowest states are too close to rank with confidence.", "In its magnetic order, a distortion strains the crystal by up to 0.2%, which is averaged out in the structure that is given."]}, "run_times": {"this_property": ["Our DFT code, r²SCAN single point with Bader charges (8 atoms, 216 k-points, spin-polarised): 98 s on 4 vCPUs (AMD EPYC)."]}}